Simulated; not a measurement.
{"series": "Exchange of OMe in Ti(OMe)3Z with H2, in the gas", "what_changes": "the ligand Z, which stays", "about": "These values are gathered from the members' own records, and the series may have further members that aren't given here. A pair of members is compared in the methods that have both. The methods disagree on it if two put it in opposite orders, each by more than any stated margin, and it's otherwise too close to tell if one is within that margin. Signs are counted likewise. A percentage is null where the mean size is within the margin. Agreement between methods doesn't show that they're right.", "quantities": [{"quantity": "the reaction's enthalpy at 298 K, in kJ/mol", "methods_and_checks": ["Single points, in Gaussian bases, on PBE0-D3(BJ) structures, with shared vibrational and spin–orbit terms. CCSD(T) is in a triple-zeta basis, with MP2's correction to quadruple zeta. A member may never have been made. The check that follows covers only the members that are marked as within it. On 30 measured exchange enthalpies (nearly all the mean, per ligand, of replacing all of a centre's halides, methyls or hydrides with HF or water), ωB97M-V is off by a mean of 5 kJ/mol (11%), and passes the marks that were set beforehand."], "members": [{"member": "TiCp(OMe)3 (Z = Cp)", "ωB97M-V": 105.8, "PBE0-D3(BJ)": 108.6, "r²SCAN-D4": 129.0, "ωB97M(2)": 113.4, "CCSD(T)": 113.8}, {"member": "Ti(C5Me5)(OMe)3 (Z = C5Me5, pentamethylcyclopentadienyl)", "ωB97M-V": 112.5, "PBE0-D3(BJ)": 112.2, "r²SCAN-D4": 133.4, "ωB97M(2)": 119.8, "CCSD(T)": 119.7}, {"member": "Ti(OMe)4 (Z = OMe, methoxo)", "ωB97M-V": 129.2, "PBE0-D3(BJ)": 132.7, "r²SCAN-D4": 150.2, "ωB97M(2)": 136.7, "CCSD(T)": 137.7}], "agreement": {"margin": 4.0, "all methods": {"on_each_member's_sign": {"agree": 3, "disagree": 0}, "on_each_pair's_order": {"agree": 2, "disagree": 0, "too_close_to_tell": 1}}, "PBE0-D3(BJ) against ωB97M-V": {"on_each_member's_sign": {"agree": 3, "disagree": 0}, "on_each_pair's_order": {"agree": 2, "disagree": 0, "too_close_to_tell": 1}, "mean_difference": 2.0, "mean_absolute_difference_as_percent_of_the_mean_size": 1.9, "mean_absolute_difference_in_changes_between_members_as_percent_of_their_mean_size": 16.2}, "r²SCAN-D4 against ωB97M-V": {"on_each_member's_sign": {"agree": 3, "disagree": 0}, "on_each_pair's_order": {"agree": 3, "disagree": 0}, "mean_difference": 21.7, "mean_absolute_difference_as_percent_of_the_mean_size": 18.7, "mean_absolute_difference_in_changes_between_members_as_percent_of_their_mean_size": 9.8}, "ωB97M(2) against ωB97M-V": {"on_each_member's_sign": {"agree": 3, "disagree": 0}, "on_each_pair's_order": {"agree": 3, "disagree": 0}, "mean_difference": 7.47, "mean_absolute_difference_as_percent_of_the_mean_size": 6.4, "mean_absolute_difference_in_changes_between_members_as_percent_of_their_mean_size": 1.3}, "CCSD(T) against ωB97M-V": {"on_each_member's_sign": {"agree": 3, "disagree": 0}, "on_each_pair's_order": {"agree": 3, "disagree": 0}, "mean_difference": 7.9, "mean_absolute_difference_as_percent_of_the_mean_size": 6.8, "mean_absolute_difference_in_changes_between_members_as_percent_of_their_mean_size": 5.6}}}, {"quantity": "the saddle point's enthalpy over the separate reactants at 298 K, in kJ/mol", "methods_and_checks": ["Single points, in Gaussian bases, on PBE0-D3(BJ) structures, with shared vibrational and spin–orbit terms. CCSD(T) is in a triple-zeta basis, with MP2's correction to quadruple zeta. A member may never have been made. The check that follows covers only the members that are marked as within it. A check on 9 measured activation energies (of β-hydride elimination from alkyls of B, Al and Ga, and of the decay of SiH4, Si2H6 and GeH4) missed its marks, as only 5 gave a saddle in PBE0. With ωB97M-V added for such saddles, 9 of the same cases give one, and ωB97M-V is off by a mean of 10 kJ/mol (6.3%), and most on Si2H6, whose saddle lies under its products. Its changes between like molecules are 83% off, and too few are clear for a verdict. Any complex of the two reactants isn't calculated here. Where a Lewis acid meets a base such as NH3 or H2O, the barrier from their complex can be higher by 100 kJ/mol or more."], "members": [{"member": "TiCp(OMe)3 (Z = Cp)", "ωB97M-V": 145.2, "PBE0-D3(BJ)": 134.8, "r²SCAN-D4": 136.7, "ωB97M(2)": 144.5, "CCSD(T)": 146.9}, {"member": "Ti(C5Me5)(OMe)3 (Z = C5Me5, pentamethylcyclopentadienyl)", "ωB97M-V": 130.2, "PBE0-D3(BJ)": 120.1, "r²SCAN-D4": 121.3, "ωB97M(2)": 128.9, "CCSD(T)": 130.8}, {"member": "Ti(OMe)4 (Z = OMe, methoxo)", "ωB97M-V": 138.7, "PBE0-D3(BJ)": 128.3, "r²SCAN-D4": 126.8, "ωB97M(2)": 137.7, "CCSD(T)": 138.3}], "agreement": {"margin": 4.0, "all methods": {"on_each_member's_sign": {"agree": 3, "disagree": 0}, "on_each_pair's_order": {"agree": 3, "disagree": 0}}, "PBE0-D3(BJ) against ωB97M-V": {"on_each_member's_sign": {"agree": 3, "disagree": 0}, "on_each_pair's_order": {"agree": 3, "disagree": 0}, "mean_difference": -10.3, "mean_absolute_difference_as_percent_of_the_mean_size": 7.5, "mean_absolute_difference_in_changes_between_members_as_percent_of_their_mean_size": 2.0}, "r²SCAN-D4 against ωB97M-V": {"on_each_member's_sign": {"agree": 3, "disagree": 0}, "on_each_pair's_order": {"agree": 3, "disagree": 0}, "mean_difference": -9.77, "mean_absolute_difference_as_percent_of_the_mean_size": 7.1, "mean_absolute_difference_in_changes_between_members_as_percent_of_their_mean_size": 22.7}, "ωB97M(2) against ωB97M-V": {"on_each_member's_sign": {"agree": 3, "disagree": 0}, "on_each_pair's_order": {"agree": 3, "disagree": 0}, "mean_difference": -1.0, "mean_absolute_difference_as_percent_of_the_mean_size": 0.7, "mean_absolute_difference_in_changes_between_members_as_percent_of_their_mean_size": 4.0}, "CCSD(T) against ωB97M-V": {"on_each_member's_sign": {"agree": 3, "disagree": 0}, "on_each_pair's_order": {"agree": 3, "disagree": 0}, "mean_difference": 0.633, "mean_absolute_difference_as_percent_of_the_mean_size": 0.7, "mean_absolute_difference_in_changes_between_members_as_percent_of_their_mean_size": 14.0}}}]}